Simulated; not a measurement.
{"formula": "Hf(P2S6)2", "space_group": "I4_1/a", "property": "electronic permittivity and Born charges", "method": {"name": "HSE06 perturbation theory, with the ions held, on the structure from r²SCAN", "program": "dft", "known_error": "In our tests of HSE06 on 19 crystals without moments, the electronic permittivity was typically 2% from the measured one, and at worst 35% too low."}, "notes": ["The indices and the reflectance, at normal incidence, hold well below the gap and above the vibrations, and the polarisability is by Clausius and Mossotti's relation. A single permittivity is a mean over directions, and the single index and the reflectance follow from the mean electronic permittivity. The principal indices are listed lowest first, and the birefringence is their spread.", "Tensors have x along a and y in the plane of a and b, and a Born tensor is that of the atom at its site's listed position, with a row for each direction of the field. An element's sites are numbered in the structure's order.", "The structure's stability wasn't tested in HSE06.", "The values leave out spin–orbit coupling.", "The remaining notes are on the crystal's structure and ground state.", "The gap in r²SCAN is typically 20 to 30% too narrow, by our tests."], "values": {"electronic_permittivity": 5.09, "refractive_index": 2.26, "principal_refractive_indices": [2.136, 2.136, 2.48], "birefringence": 0.344, "reflectance_below_the_gap": 0.149, "electronic_polarisability_Å3_per_formula_unit": 55.4, "electronic_permittivity_tensor": [[4.56, 0, 0], [0, 4.56, 0], [0, 0, 6.15]], "born_charges_e": [{"site": "Hf", "mean": 4.02, "tensor": [[3.58, -0.16, 0], [0.16, 3.58, 0], [0, 0, 4.91]]}, {"site": "P", "mean": 2.64, "tensor": [[1.47, 0.53, 0.05], [0.47, 3.08, -2.0], [0.07, -1.77, 3.37]]}, {"site": "S1", "mean": -1.07, "tensor": [[-0.39, 0.01, -0.11], [0, -1.26, -1.18], [-0.25, -1.08, -1.56]]}, {"site": "S2", "mean": -1.3, "tensor": [[-1.43, 0.4, 0.66], [0.34, -0.87, 0.2], [0.86, 0.06, -1.61]]}, {"site": "S3", "mean": -1.26, "tensor": [[-0.83, -0.2, 0.25], [-0.15, -1.54, -0.71], [0.29, -0.76, -1.42]]}]}, "structure": {"origin_choice": 2, "cell": {"a": 12.894, "c": 9.678}, "sites": [["Hf", "4a", 0, 0.25, 0.125], ["P", "16f", 0.0063, 0.0696, 0.3786], ["S", "16f", 0.0717, 0.4232, 0.5732], ["S", "16f", 0.0724, 0.3638, 0.9037], ["S", "16f", 0.0881, 0.424, 0.2138]], "relaxed_in": "r²SCAN", "starting_structure": "a guess, made by putting other elements into another crystal's structure, and relaxing or resizing it with learned potentials"}, "ground_state": {"method": "r²SCAN", "program": "dft", "energy_above_hull_meV_per_atom": 7, "magnetic_order": "none"}, "run_times": {"this_property": ["HSE06 single point (34 atoms, 2×2×2 k-mesh): 32 s on 16 vCPUs (Intel Xeon).", "HSE06 DFPT permittivity and Born charges with their ground state (34 atoms, 2×2×2 k-mesh, further k-points of its own for the field's response): 2.0 min on 32 vCPUs (Intel Xeon).", "Together these used 73 vCPU-minutes."]}}